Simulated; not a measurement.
{"formula": "SrSbF5", "space_group": "Pbcm", "property": "elastic stiffness", "method": {"name": "r²SCAN, from the stresses under strains of about 1% with the atoms relaxed, at 0 K", "program": "dft", "known_error": "In our tests of r²SCAN on semiconductors and insulators without moments, the bulk modulus was typically 6% from the measured one (167 crystals), and the shear modulus 4%, mostly too high (57)."}, "notes": ["The constants are the independent ones, in Voigt's notation, with x along a and y in the plane of a and b.", "The first three moduli are a polycrystal's, as Hill's means of Reuss's and Voigt's bounds, and they give the sound speeds and the Debye temperature. The hydrostatic bulk modulus is a single crystal's, in the limit of zero pressure. The minimum conductivity is Cahill's estimate of what vibrations alone would carry in the same solid fully disordered, at high temperature, and isn't the crystal's.", "An elastically stable crystal can still have unstable vibrations.", "The values leave out spin–orbit coupling.", "The remaining notes are on the crystal's structure and ground state.", "The gap of a halide in r²SCAN is typically 25 to 35% too narrow, by our tests."], "caution": "The crystal's structure or ground state is in some doubt; see the notes after the results.", "structure": {"cell": {"a": 4.403, "b": 8.801, "c": 11.179}, "sites": [["Sr", "4c", 0.013, 0.25, 0], ["Sb", "4d", 0.3922, 0.0541, 0.25], ["F", "4d", 0.0764, 0.2146, 0.25], ["F", "8e", 0.0897, 0.5117, 0.6129], ["F", "8e", 0.4743, 0.703, 0.1119]], "relaxed_in": "r²SCAN", "starting_structure": "a measured one from the Crystallography Open Database"}, "values": {"bulk_modulus_GPa": 44.4, "shear_modulus_GPa": 21.1, "young_modulus_GPa": 54.6, "poisson_ratio": 0.29, "elastically_stable": true, "elastic_constants_GPa": {"C11": 71.9, "C12": 25.1, "C13": 37.9, "C22": 66.0, "C23": 35.1, "C33": 66.6, "C44": 34.5, "C55": 27.9, "C66": 14.5}, "density_g_per_cm3": 4.67, "hydrostatic_bulk_modulus_GPa": 44.2, "bulk_modulus_bounds_GPa": [44.2, 44.5], "shear_modulus_bounds_GPa": [19.7, 22.5], "universal_anisotropy_index": 0.72, "bulk_over_shear_modulus": 2.11, "young_moduli_along_x_y_z_GPa": [49.8, 47.0, 38.3], "linear_compressibilities_along_x_y_z_per_TPa": [7.63, 9.13, 5.86], "longitudinal_sound_speed_km_per_s": 3.94, "transverse_sound_speed_km_per_s": 2.13, "mean_sound_speed_km_per_s": 2.37, "debye_temperature_K": 283, "minimum_lattice_thermal_conductivity_W_per_m_K": 0.73}, "ground_state": {"method": "r²SCAN", "program": "dft", "energy_above_hull_meV_per_atom": 0, "magnetic_order": "none"}, "notes_on_the_results": {"notes": ["The remaining notes are on the crystal's structure and ground state.", "Learned potentials relaxed some other structures of this formula and put them higher, and DFT didn't calculate them, so one may still be lower."]}, "run_times": {"this_property": ["r²SCAN relaxation in a fixed cell for the elastic constants, 7 runs (28 atoms, 40 k-points): from 19 s (4 steps) to 35 s (6 steps) on 16 vCPUs (AMD EPYC), summing to 2.9 min."]}}